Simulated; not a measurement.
{"formula": "BiMnSe2Br", "space_group": "C2/m", "property": "a calculation that gave no result", "of": {"calculation": "magnetocrystalline anisotropy", "settings": {"functional": "r2SCAN", "self-consistent": false}}, "method": {"name": "magnetocrystalline anisotropy, for the crystal as relaxed in r²SCAN+rVV10", "program": "dft"}, "notes": ["The remaining notes are on the crystal's structure and ground state.", "Without spin–orbit coupling, the gap in r²SCAN+rVV10 of a compound of Pb, Bi or Po can be far wider than the real one, as it is in PbTe and Bi₂Te₃.", "With spin–orbit coupling a gap in r²SCAN+rVV10 is usually too narrow, so it needn't be nearer the real one than the gap without.", "r²SCAN+rVV10 can choose the wrong magnetic order, or give one to a crystal that really has none."], "caution": "The crystal's structure or ground state is in some doubt; see the notes after the results.", "structure": {"cell": {"a": 12.978, "b": 4.021, "c": 9.817, "beta": 89.69}, "sites": [["Bi", "4i", 0.2816, 0, 0.2007], ["Mn", "2a", 0, 0, 0], ["Mn", "2c", 0, 0, 0.5], ["Se", "4i", 0.0715, 0, 0.7511], ["Se", "4i", 0.3641, 0, 0.944], ["Br", "4i", 0.3674, 0, 0.5654]], "relaxed_in": "r²SCAN+rVV10", "starting_structure": "a calculated one, made by putting other elements into a structure from the Materials Project or the Crystallography Open Database and relaxing it with the learned potential PET-OMat"}, "ground_state": {"method": "r²SCAN+rVV10", "program": "dft", "energy_above_hull_meV_per_atom": 0, "magnetic_order": "antiferromagnetic"}, "notes_on_the_results": {"notes": ["The anisotropy is not settled, since spin–orbit coupling cants the spins or mixes the levels too strongly for second variation to hold. Second variation gives K = 0.327 MJ/m³, which isn't given as a value. Spin–orbit coupling is added to the collinear state by second variation. In r²SCAN the spin moments within atomic spheres are Mn1 ±4.33, Mn2 ±4.43 μB. Without spin–orbit coupling, and on a rough k-mesh, the gap is about 1.5 eV. The finest k-mesh has 192 points, with 272 empty bands and a smearing of 0.05 eV.", "The remaining notes are on the crystal's structure and ground state.", "The ground state's band edges weren't searched for again with spin–orbit coupling, so its gap with that may be too wide."]}, "run_times": {"this_calculation": ["r²SCAN single point with force-theorem magnetic anisotropy, 2 runs (20 atoms, 24 k-points, spin-polarised): 3.1 min and 12 min (192-point k-mesh for the non-self-consistent bands) on 16 vCPUs (Intel Xeon).", "pymatgen, Ewald sums of magnetic dipoles: 2 s on 4 vCPUs (AMD EPYC).", "Together these used 4.0 vCPU-hours."]}}